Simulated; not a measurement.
{"formula": "LaSnF5", "space_group": "C2/c", "property": "spin–orbit splittings at the band edges", "method": {"name": "r²SCAN with spin–orbit coupling", "program": "dft", "known_error": "In our tests on 11 semiconductors with no atom heavier than tellurium, r²SCAN's split-off energies were typically 5% under the measured ones (in Carrier and Wei, arXiv:cond-mat/0403409), while its gaps are usually too narrow, and its spin splittings have had only one test against measurement (Sakano et al., arXiv:1205.3005)."}, "notes": ["The bands, and so the gap, were made self-consistent with spin–orbit coupling, with no atom moved.", "The crystal has an inversion, which with time reversal keeps every level twofold, so no band's spins are split.", "Coordinates of k are in the reciprocal axes of the conventional cell.", "The remaining notes are on the crystal's structure and ground state.", "The gap of a halide in r²SCAN is typically 25 to 35% too narrow, by our tests."], "values": {"r²SCAN_gap_without_the_coupling_eV": 4.41, "r²SCAN_gap_with_the_coupling_eV": 4.39, "valence_top_at": "zone-boundary point k = (1, 0, 0)", "conduction_bottom_at": "Γ", "valence_spin_splitting_meV": 0, "valence_spin_splitting_coefficient_α_eV_Å": 0, "conduction_spin_splitting_meV": 0, "conduction_spin_splitting_coefficient_α_eV_Å": 0}, "structure": {"cell": {"a": 9.171, "b": 7.633, "c": 9.032, "beta": 109.49}, "sites": [["La", "4a", 0, 0, 0], ["Sn", "4e", 0, 0.4842, 0.25], ["F", "4e", 0, 0.9281, 0.25], ["F", "8f", 0.0502, 0.2868, 0.1126], ["F", "8f", 0.2407, 0.4288, 0.4067]], "relaxed_in": "r²SCAN", "starting_structure": "a calculated one from the Alexandria database"}, "ground_state": {"method": "r²SCAN", "program": "dft", "energy_above_hull_meV_per_atom": 151, "magnetic_order": "none"}, "notes_on_the_results": {"notes": ["Without the coupling, neither edge is a threefold level that lies clear of the other bands, so no split-off energy is given."]}, "run_times": {"this_property": ["r²SCAN+SOC single point with band energies (14 atoms, 36 k-points, with a search for the band edges over many further k-points): 12 s on 16 vCPUs (AMD EPYC)."]}}